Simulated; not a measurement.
{"molecule": "YHCl2", "what": "The cross section and rate for the ionisation of dichlorohydridoyttrium by electrons, with its polarisability, in the gas", "formula": "HCl2Y", "about": "Each species is calculated as one molecule in vacuum, in its lowest form found. Molecules are chosen to fill series, and some have never been made.", "series": ["The ions of MHCl2, in the gas", "The ions of YCl2X, in the gas", "The ions of YHX2, in the gas", "The ions of YH₃₋ₙClₙ, in the gas"], "method": {"structure": "The lowest form found of the neutral, a singlet, from starts that the learned potential OrbMol-v2 proposed. It was relaxed in ωB97X-D3(BJ), in PySCF.", "cross_section": "The binary-encounter-Bethe (BEB) model of Kim and Rudd (Phys. Rev. A 50, 3954), a formula with no fitted constant, on the binding and kinetic energies of Hartree–Fock orbitals from PySCF 2.15.1. Those are in def2-TZVP. The level with the largest share (100%) of the orbital that ωB97X-D3(BJ)'s ion lacks is moved to ωB97M-V's vertical ionisation energy, as is any that lies above that, and the others keep Hartree–Fock's energies, which are often too deep. The rates depend strongly on those levels, so they're rougher than the peak. It's the total over all the ions that a collision gives, but leaves out excitation followed by autoionisation. Orbitals of like energies are listed together. Atoms beyond Ne have that basis uncontracted, and SBKJC core potentials, after Huo and Kim (Chem. Phys. Lett. 319, 576). Ionisation from those cores is left out.", "on_G₀W₀'s_levels": "The same sum, on ωB97X-D3(BJ)'s orbitals in that basis, with their binding energies from PySCF's G₀W₀ (density-fitted, by analytic continuation), and with no level moved. Each estimates a band of the photoelectron spectrum, without spin–orbit coupling, though beyond about 20 eV a real band often breaks up into satellites. Levels that DFT puts deeper than 40 eV only keep DFT's energies, and are marked so. A level's make-up is Löwdin's, in the free atoms' orbitals.", "dipole_and_polarisability": "ωB97M-V without its VV10 term, in PySCF, with all electrons in x2c-TZVPPall and diffuse functions. The polarisability is the electronic part alone, from the dipole in small static fields."}, "checks_against_measurements": ["On 1 measured peak cross section of a transition metal's compound, BEB on Hartree–Fock's levels is off by 0.30 Å² (2.0%), but that is too few to judge. BEB on G₀W₀'s levels is off by 9.7%.", "The rates, and the cross sections away from the peak, aren't checked.", "On 23 measured first photoelectron bands of transition metals' compounds (mostly closed shells), G₀W₀ is off by a mean of 0.25 eV (2.6%) and at most 0.7 eV, which passes the limit of 5% that was set beforehand. Their deeper levels aren't checked.", "On 16 measured polarisabilities (of hydrides, halides, three metallocenes and OsO4), ωB97M-V is off by a mean of 0.31 Å³ (3.6%), which passes the limit of 6% that was set beforehand, as do its trends. It had no case like this one, so this counts as unchecked."], "vertical_ionisation_energy_eV": {"ωB97M-V": 10.32, "PBE0-D3(BJ)": 9.98, "r²SCAN-D4": 9.78, "B2GP-PLYP-D3(BJ)": 10.08, "CCSD(T)": 10.18}, "Hartree–Fock_orbitals_[binding_eV,kinetic_eV,electrons]": [[10.8, 15.5, 2, "moved to the ionisation energy"], [12.4, 22.3, 4], [12.6, 21.5, 4], [13.1, 25.1, 2], [13.6, 23.3, 2], [28.5, 16.2, 4], [37.3, 35.7, 6], [62.4, 24.4, 2]], "BEB_cross_section_Å²": {"12 eV": 0.301, "15 eV": 1.97, "20 eV": 4.9, "30 eV": 8.2, "50 eV": 10.6, "70 eV": 10.9, "100 eV": 10.4, "200 eV": 8.01, "500 eV": 4.58, "1000 eV": 2.75}, "its_peak": {"eV": 67, "Å²": 10.9}, "BEB_rate_coefficient_for_Maxwellian_electrons_m³_per_s": {"kT = 2 eV": {"value": 2.7e-16, "with_the_methods'_highest_and_lowest_ionisation_energies": [2.7e-16, 3.2e-16]}, "kT = 3 eV": {"value": 2.4e-15, "with_the_methods'_highest_and_lowest_ionisation_energies": [2.4e-15, 2.7e-15]}, "kT = 5 eV": {"value": 1.7e-14, "with_the_methods'_highest_and_lowest_ionisation_energies": [1.7e-14, 1.8e-14]}, "kT = 10 eV": {"value": 8.3e-14, "with_the_methods'_highest_and_lowest_ionisation_energies": [8.3e-14, 8.6e-14]}}, "on_G₀W₀'s_levels": {"G₀W₀_levels_[binding_eV,kinetic_eV,electrons,make-up]": [[10.2, 16.3, 2, "64% H 1s"], [11.8, 22.6, 4, "96% Cl 3p"], [12.0, 21.7, 4, "86% Cl 3p"], [12.3, 25.3, 2, "88% Cl 3p"], [12.9, 23.5, 2, "86% Cl 3p"], [24.1, 16.0, 4, "90% Cl 3s"], [34.1, 35.8, 6, "97% Y 4p"], [55.4, 24.6, 2, "98% Y 4s", "DFT's"]], "BEB_cross_section_Å²": {"12 eV": 0.355, "15 eV": 2.54, "20 eV": 5.65, "30 eV": 9.23, "50 eV": 11.8, "70 eV": 12.1, "100 eV": 11.4, "200 eV": 8.71, "500 eV": 4.95, "1000 eV": 2.96}, "its_peak": {"eV": 66, "Å²": 12.1}, "BEB_rate_coefficient_for_Maxwellian_electrons_m³_per_s": {"kT = 2 eV": 3.4e-16, "kT = 3 eV": 3e-15, "kT = 5 eV": 1.9e-14, "kT = 10 eV": 9.5e-14}, "agreement": "Its first level, at 10.22 eV, is 1% below ωB97M-V's vertical ionisation energy. Its peak is 10% above that on Hartree–Fock's levels, and its rate at kT = 3 eV is 23% above theirs."}, "in_ωB97M-V": {"dipole_moment_D": 0.32, "mean_polarisability_Å³": 10.4}, "atoms_in_ωB97X-D3(BJ)_Å": "Y 0.000 0.000 0.000; H 0.828 -1.163 -1.360; Cl 0.165 2.413 -0.322; Cl -1.110 -1.078 1.886", "run_times": ["ωB97X-D3(BJ) relaxations of a neutral species, with its vibrations, and its single points in four functionals and with spin–orbit coupling, and its ions at that structure, its Hartree–Fock orbitals and its dipole in small fields, in PySCF (4 atoms): 173 s on 4 vCPUs (Intel Xeon).", "ωB97X-D3(BJ) single points of a neutral and its cation, with the neutral's Hartree–Fock orbitals and G0W0 levels, in PySCF (4 atoms): 39 s on 4 vCPUs (AMD EPYC)."]}